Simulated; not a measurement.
{"formula": "Fe0.5Mn0.5Pt", "space_group": "P4/mmm", "property": "random alloy", "of": {"alloy": "Fe1-xMnxPt", "x": 0.5}, "method": {"name": "r²SCAN on a special quasirandom cell of 64 atoms, at 0 K and without the entropy of mixing", "program": "The DFT code, and icet 4.0 for the arrangement", "known_error": "We have no test on such alloys, and in our tests on eight alloys of two metals, the mixing energy missed the measured or fitted one by 17 meV per atom on average, and by 48 in Cu–Au."}, "notes": ["In our tests on metals, r²SCAN made strong magnets' moments 14% too large on average, and gave moments to many that have no magnetic order, which can also shift a mixing energy.", "The distances are means over each shared site's 12 nearest atoms.", "r²SCAN puts the magnetic metals Cr, Fe and Co too low in energy beside many of their compounds, so one that has been made can seem unstable, most of all where that element is among its competing phases. In our tests, the formation energies of CoSb, Co₂P, Zr₂Co, HfCo₂, FeGe, FeSi and Cr₃Si lay about 0.1 to 0.2 eV per atom above measured ones, but those of Pt's alloys with Cr or Fe (CrPt₃, FePt, FePt₃ and Fe₃Pt) lay about as far below."], "caution": "Some of these results are doubtful; see the notes after them.", "structure": {"cell": {"a": 2.827, "c": 3.6}, "sites": [[{"Fe": 0.5, "Mn": 0.5}, "1a", 0, 0, 0], ["Pt", "1d", 0.5, 0.5, 0.5]], "relaxed_in": "r²SCAN", "starting_structure": "one between the relaxed FePt and MnPt, both begun in the structure of FePt, which is a measured one from the Crystallography Open Database"}, "values": {"mixing_energy_meV_per_atom": 92.2, "interaction_parameter_eV_per_shared_site": 0.737, "formation_energy_eV_per_atom": -0.458, "net_spin_moment_μB_per_atom": null, "mean_sizes_of_spin_moments_in_atomic_spheres_μB": {"Fe": 3.19, "Mn": 4.02}, "density_g_per_cm3": 14.46, "volume_Å3_per_atom": 14.38, "volume_above_vegards_law_percent": 0.6, "mean_nearest_neighbour_distances_Å": {"Fe–Fe": 2.83, "Fe–Mn": 2.83, "Fe–Pt": 2.68, "Mn–Mn": 2.82, "Mn–Pt": 2.7}}, "ground_state": {"method": "r²SCAN", "program": "dft", "energy_above_hull_meV_per_atom": 92}, "notes_on_the_results": {"notes": ["One of its two starts of the spins gave no result, and may have been far lower, so its energies are only upper limits.", "The mixing energy takes the end members on the cell's own k-points, and would be 92.0 meV per atom with them on their usual meshes. In our tests on small cells of metals, the k-points left errors of up to 4 meV per atom in the mixing energy.", "The cell's spins were started in the antiferromagnetic order that was found for MnPt. Another cell, which was started in FePt's order, gave no result. No other start was tried, so a lower state may exist, and a real alloy's spins may be disordered. The mixing energy is taken from each end member's own lowest state, which for FePt is ferromagnetic.", "MnPt has no spin on some or all of the sites of Pt, whose spins were started all parallel, which needn't be their own order.", "The structure is the supercell's average, in FePt's symmetry, and the atoms lie up to 0.05 Å from its sites. A learned potential took the relaxation's first steps, and DFT finished it.", "The formation energy is relative to ferromagnetic bcc Fe, antiferromagnetic δ-Mn (lower in r²SCAN than its usual form) and fcc Pt.", "Another structure of this formula, one from the Materials Project in space group P4/mmm, lies 74 meV per atom below the crystal. That structure has a formation energy of −0.532 eV per atom and 14.3 Å³ per atom, and is listed with 4 atoms in its primitive cell. On its own mesh of k-points, that structure's gap is zero in r²SCAN.", "The cell's net moment of 0.01 μB per atom doesn't count as a value, since it may depend on this one arrangement, and on how its spins were started."]}, "run_times": {"this_property": ["r²SCAN single point, 36 runs: from 3 s (2 atoms, 294 k-points, spin-polarised) to 51 s (2 atoms, 3,840 k-points, spin-polarised) on 4 vCPUs, summing to 9.4 min.", "r²SCAN single point, 2 runs (8 atoms, 648 k-points, spin-polarised, light settings): 8 to 13 s each on 16 vCPUs.", "r²SCAN single point (8 atoms, 648 k-points, spin-polarised, light settings): 5 s on one H100 GPU.", "r²SCAN single point (64 atoms, 120 k-points, spin-polarised): 4.1 h on 32 vCPUs (AMD EPYC).", "r²SCAN relaxation, 9 runs (spin-polarised): from 7 s (2 atoms, 1,134 k-points, 2 steps) to 2.2 min (4 atoms, 640 k-points, 8 steps) on 4 vCPUs, summing to 6.5 min.", "r²SCAN relaxation, 6 runs (spin-polarised): from 25 s (2 atoms, 7,436 k-points, 5 steps) to 9.2 h (64 atoms, 48 k-points, 6 steps) on 16 vCPUs, summing to 9.2 h.", "r²SCAN single point with band energies (2 atoms, 7,776 k-points, bands at 603 k-points, spin-polarised): 26 s on 4 vCPUs (Intel Xeon).", "r²SCAN single point with band energies (4 atoms, 3,528 k-points, bands at 328 k-points, spin-polarised): 13 s on 16 vCPUs (AMD EPYC).", "r²SCAN single point with density of states (2 atoms, 5,324 k-points, spin-polarised): 51 s on 4 vCPUs (Intel Xeon Platinum 8375C).", "r²SCAN+SOC single point with density of states (2 atoms, 5,324 k-points): 25 s on 16 vCPUs (Intel Xeon).", "The learned potential PET-OMat, first guess at the structure, which DFT may not use (2 atoms): 11 s on 4 vCPUs (Intel Xeon).", "The learned potential PET-OMat, relaxations of the shaken end members, with the choice of their supercell, 2 runs (64 atoms): 19 to 23 s each on 4 vCPUs (Intel Xeon).", "icet and the learned potential PET-OMat, search for a special quasirandom structure, and its relaxation to start DFT from, 2 runs (64 atoms): 24 to 31 s each on 4 vCPUs (Intel Xeon).", "r²SCAN relaxation, with its SCF unconverged, 2 runs (64 atoms, 48 k-points, spin-polarised): 3.0 to 5.9 h each on 16 vCPUs (AMD EPYC).", "r²SCAN relaxation, out of memory (64 atoms, 48 k-points, spin-polarised): 5 s on 32 vCPUs (AMD EPYC).", "Together these used 422 vCPU-hours and 5 s of an H100.", "Of these, the runs added for a random alloy's supercell (methods run: r²SCAN, a learned potential) used 422 vCPU-hours and 5 s of an H100.", "A calculation may also rest on runs that weren't added for it.", "Its runs, timed or not, include those on its pure end members."]}}